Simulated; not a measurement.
{"material": "amorphous SiO₂/largely crystalline HfO₂ with an oxide layer of 75% B and 25% Ce", "family": "dipole layers between amorphous silica and largely crystalline hafnia", "design": {"dopant": "B", "codopant": "Ce", "share": 25}, "added_cations_1e14_per_cm2": {"B": 5.44, "Ce": 1.81}, "method": "Learned potentials made this structure. NEP89 quenched the two films, and PET-MAD relaxed them, and then, with every mass set to 25 u, melted the middle of the stack at 5000 K, held it at 3200 K for 4.5 ps, cooled it to 1400 K in 9 ps and then to 100 K, and relaxed it. r²SCAN at 500 eV (PAW, Γ point, dipole correction) then relaxed it for up to 12 steps, towards 0.12 eV/Å. Atoms tagged 0 stayed where the potentials put them, and those tagged 2 moved as one body. The undoped stacks' and crystalline oxides' values were calculated beforehand in the DFT code, with the same PAW files. A threshold shift is the vacuum step of a blank, which is the same stack with a layer of HfO₂, less this stack's.", "check_against_measurements": "This method missed its check: for six elements, differences between mean shifts were 0.32 V off, where 0.25 was allowed and predicting no change gives 0.44. That supports a large change's direction, and not its size. The other quantities are unchecked. No measured shift was compared for B. No measured shift was compared for Ce.", "limits": "There is no silicon channel, gate metal or fixed charge, and the layer was put at the interface by hand. The potentials have no explicit long-range electrostatics. PET-MAD's energies favour large dipoles more than r²SCAN's do, so it probably exaggerates differences between layers. The slab's free faces can set its gap. The melt's height is fixed by an assumed volume for each oxide, which the added thickness mostly repeats.", "note": "This is one small glass. Its step scatters from glass to glass by 0.6 to 1.2 V, depending on the layer, so only the mean of many is a prediction. A state's shares are as the DFT code divides it among the atoms, and another division would give other shares.", "zero_of_the_shifts": "The blank only adds HfO₂ to HfO₂, which should shift nothing, yet its vacuum step lies 0.26 ± 0.05 V from that of the stack with no layer, for an unknown cause. So the zero of these shifts is unsure by about that much, and those from the blank were mostly more negative than the measured ones.", "threshold_shift_of_all_cells_V": {"mean": -0.508, "standard_error": 0.073, "cells": 122, "mean_from_the_stack_with_no_layer": -0.241}, "r2SCAN": {"vacuum_step_hafnia_less_silica_eV": 0.066, "slab_gap_eV": 0.764, "highest_filled_state_shares": {"O": 0.96, "Si": 0.0, "Hf": 0.04, "B": 0.0, "Ce": 0.0}, "lowest_empty_state_shares": {"O": 0.03, "Si": 0.0, "Hf": 0.0, "B": 0.0, "Ce": 0.97}, "threshold_shift_V": -1.706, "largest_force_left_eV_per_angstrom": 0.115, "dopants": {"B": {"effective_coordination_number": 2.9, "oxygen_bond_angstrom": 1.374, "share_of_its_oxygens_on_Si": 0.11, "share_of_its_oxygens_on_Hf": 0.78}, "Ce": {"effective_coordination_number": 4.72, "oxygen_bond_angstrom": 2.207, "share_of_its_oxygens_on_Si": 0.2, "share_of_its_oxygens_on_Hf": 0.6}}, "Si_O_Si_bridges": 44, "oxygens_on_one_Si": 8, "O_O_bonds": 0}, "HSE06_on_that_structure": {"vacuum_step_hafnia_less_silica_eV": 0.047, "slab_gap_eV": 2.268}, "structure_from_the_learned_potentials": {"cell_angstrom": [10.5, 10.5, 29.0], "elements": "O O Si O Si O Si O O O O Si O Si O O Si O O O O O O Si O O O O Si O O O Si Si Si O O Si O O Si O Si O O Si Si O O Si O Si Si O Si Si O O O O O O O O O O O Si O O Si Si O O Hf Hf O O O Hf Hf O O O O Hf Hf O Hf O Hf Hf O O O O O O O Hf Hf O O O O O O O O O Hf Hf O O O Hf Hf O O Hf O Hf O O O O Hf O Hf Hf O Hf Hf O O O O O Hf O Hf O O O B O Ce B O O Ce O B O B O O O B O O O O B O", "tags": "000011001110110101010000001100001000010110110011101011110100011001001010111221221112122122212111212211112111122112121222212221112221122212121221111111111111111111111", "positions_angstrom": [[2.664, 7.051, 7.545], [5.564, 3.476, 8.017], [6.219, 0.589, 7.047], [2.446, 10.055, 8.957], [4.085, 4.213, 11.889], [6.25, 0.855, 10.819], [6.163, 3.412, 6.516], [1.375, 8.033, 5.512], [8.211, 7.071, 19.697], [6.742, 6.954, 10.169], [0.427, 6.962, 12.026], [8.824, 4.387, 7.334], [4.682, 5.676, 12.253], [5.711, 2.242, 13.656], [7.292, 1.156, 8.159], [10.36, 3.667, 12.399], [5.41, 6.345, 6.023], [4.196, 7.361, 9.747], [6.736, 7.254, 5.713], [0.428, 9.842, 10.468], [0.376, 8.959, 7.764], [8.032, 5.595, 8.014], [9.531, 3.603, 8.574], [0.558, 3.048, 8.596], [3.46, 4.846, 8.595], [6.916, 9.828, 6.312], [4.678, 3.375, 13.158], [8.491, 10.28, 10.187], [0.179, 8.973, 6.166], [4.008, 6.889, 5.329], [3.392, 2.081, 8.617], [5.607, 4.732, 5.699], [1.015, 3.901, 11.295], [7.649, 8.38, 6.504], [3.836, 6.4, 8.472], [9.908, 4.815, 6.194], [5.872, 1.86, 6.05], [9.617, 10.153, 11.321], [5.21, 6.528, 7.621], [1.391, 7.642, 9.72], [8.056, 8.774, 13.571], [7.77, 8.082, 8.115], [5.569, 8.113, 10.225], [9.333, 6.932, 9.901], [9.162, 8.438, 5.867], [3.307, 0.58, 7.994], [7.951, 6.825, 9.077], [5.019, 3.539, 19.944], [7.305, 7.388, 13.438], [0.934, 4.253, 6.088], [2.464, 4.09, 11.976], [4.21, 3.451, 8.88], [7.063, 0.208, 9.562], [5.108, 0.809, 13.126], [1.146, 9.146, 9.172], [5.908, 10.366, 12.094], [0.987, 2.714, 5.467], [4.567, 3.556, 10.477], [1.383, 4.032, 7.618], [1.86, 5.415, 5.455], [4.829, 0.07, 7.743], [1.04, 2.754, 10.119], [7.289, 10.02, 12.883], [2.594, 0.757, 6.539], [7.766, 3.491, 6.535], [7.193, 2.626, 13.023], [0.278, 0.039, 5.659], [2.464, 6.873, 5.925], [6.173, 9.353, 9.349], [0.528, 1.597, 7.848], [0.324, 6.687, 10.445], [1.073, 1.298, 6.318], [7.377, 0.525, 16.86], [7.402, 4.501, 15.889], [9.331, 0.217, 16.318], [2.502, 8.659, 23.251], [1.031, 8.662, 21.857], [2.47, 1.892, 16.929], [9.002, 8.67, 21.65], [2.504, 1.658, 23.25], [8.804, 9.064, 19.486], [10.133, 10.432, 20.071], [0.098, 6.236, 19.569], [1.356, 10.411, 23.671], [3.808, 5.205, 15.536], [2.503, 5.156, 23.248], [10.419, 3.409, 22.135], [3.892, 6.971, 17.975], [7.756, 5.161, 23.235], [3.801, 6.908, 23.62], [5.166, 6.91, 22.145], [7.145, 2.575, 16.661], [3.8, 10.409, 23.626], [2.041, 4.886, 18.745], [9.606, 9.023, 17.573], [0.472, 7.985, 14.117], [9.002, 1.66, 21.653], [7.638, 0.185, 19.499], [1.034, 5.158, 21.852], [5.164, 10.41, 22.147], [4.045, 5.408, 19.462], [8.743, 9.196, 14.959], [2.045, 9.589, 18.973], [6.784, 8.356, 18.42], [3.748, 8.664, 21.665], [9.965, 1.324, 17.806], [6.692, 5.779, 18.606], [5.01, 7.018, 20.141], [1.929, 8.618, 16.223], [6.278, 8.661, 21.851], [5.167, 3.409, 22.144], [8.776, 5.035, 19.302], [7.939, 3.192, 18.509], [6.28, 1.658, 21.858], [9.435, 8.801, 12.414], [10.421, 6.91, 22.133], [5.986, 10.321, 18.277], [9.053, 6.913, 23.603], [6.61, 10.408, 23.669], [7.755, 8.661, 23.236], [9.006, 5.162, 21.65], [2.502, 4.204, 16.707], [1.356, 3.41, 23.671], [9.051, 10.413, 23.613], [3.752, 1.657, 21.664], [4.924, 10.095, 19.95], [3.629, 8.526, 19.556], [5.267, 8.927, 11.632], [7.758, 1.659, 23.241], [10.418, 10.413, 22.138], [3.8, 3.405, 23.62], [3.348, 7.159, 16.137], [9.129, 1.746, 19.514], [6.28, 5.161, 21.85], [6.611, 3.413, 23.666], [1.358, 6.907, 23.666], [4.232, 9.682, 17.399], [9.051, 3.411, 23.606], [9.109, 2.44, 13.354], [3.752, 5.156, 21.664], [2.345, 10.286, 17.228], [1.034, 1.661, 21.856], [6.612, 6.912, 23.664], [0.862, 0.688, 15.709], [7.047, 7.05, 18.886], [10.017, 3.491, 20.009], [5.753, 5.928, 14.132], [1.406, 1.928, 16.008], [8.785, 2.015, 15.281], [4.255, 3.923, 17.846], [10.374, 7.355, 16.125], [9.022, 6.031, 15.107], [1.419, 5.972, 19.432], [0.746, 5.165, 10.302], [0.027, 7.883, 12.898], [4.896, 7.548, 14.94], [9.699, 0.884, 12.336], [1.134, 3.168, 15.547], [4.951, 3.042, 18.669], [1.561, 5.999, 16.357], [5.569, 1.946, 18.118], [5.762, 2.323, 15.25], [2.377, 6.791, 19.998], [8.511, 5.278, 16.127], [9.19, 5.433, 17.332]]}, "structure_after_r2SCAN": {"cell_angstrom": [10.5, 10.5, 29.0], "elements": "O O Si O Si O Si O O O O Si O Si O O Si O O O O O O Si O O O O Si O O O Si Si Si O O Si O O Si O Si O O Si Si O O Si O Si Si O Si Si O O O O O O O O O O O Si O O Si Si O O Hf Hf O O O Hf Hf O O O O Hf Hf O Hf O Hf Hf O O O O O O O Hf Hf O O O O O O O O O Hf Hf O O O Hf Hf O O Hf O Hf O O O O Hf O Hf Hf O Hf Hf O O O O O Hf O Hf O O O B O Ce B O O Ce O B O B O O O B O O O O B O", "tags": "000011001110110101010000001100001000010110110011101011110100011001001010111221221112122122212111212211112111122112121222212221112221122212121221111111111111111111111", "positions_angstrom": [[2.664, 7.051, 7.545], [5.564, 3.476, 8.017], [6.219, 0.589, 7.047], [2.446, 10.055, 8.957], [4.061, 4.22, 11.863], [6.249, 0.849, 10.799], [6.163, 3.412, 6.516], [1.375, 8.033, 5.512], [8.368, 7.091, 19.489], [6.731, 6.949, 10.16], [0.405, 6.956, 12.012], [8.824, 4.387, 7.334], [4.677, 5.681, 12.168], [5.695, 2.272, 13.602], [7.292, 1.156, 8.159], [10.315, 3.748, 12.322], [5.41, 6.345, 6.023], [4.188, 7.373, 9.735], [6.736, 7.254, 5.713], [0.435, 9.879, 10.444], [0.376, 8.959, 7.764], [8.032, 5.595, 8.014], [9.531, 3.603, 8.574], [0.558, 3.048, 8.596], [3.46, 4.846, 8.595], [6.916, 9.828, 6.312], [4.628, 3.384, 13.134], [8.484, 10.24, 10.154], [0.179, 8.973, 6.166], [4.008, 6.889, 5.329], [3.392, 2.081, 8.617], [5.607, 4.732, 5.699], [1.007, 3.936, 11.261], [7.649, 8.38, 6.504], [3.836, 6.4, 8.472], [9.908, 4.815, 6.194], [5.872, 1.86, 6.05], [9.616, 10.174, 11.286], [5.21, 6.528, 7.621], [1.383, 7.658, 9.718], [8.1, 8.797, 13.529], [7.77, 8.082, 8.115], [5.563, 8.115, 10.222], [9.328, 6.936, 9.889], [9.162, 8.438, 5.867], [3.307, 0.58, 7.994], [7.946, 6.824, 9.077], [5.174, 3.567, 19.768], [7.36, 7.41, 13.352], [0.934, 4.253, 6.088], [2.444, 4.12, 11.955], [4.21, 3.451, 8.88], [7.058, 0.192, 9.553], [5.102, 0.821, 13.101], [1.144, 9.156, 9.172], [5.908, 10.371, 12.085], [0.987, 2.714, 5.467], [4.557, 3.536, 10.47], [1.383, 4.032, 7.618], [1.86, 5.415, 5.455], [4.829, 0.07, 7.743], [1.043, 2.765, 10.112], [7.297, 10.036, 12.862], [2.594, 0.757, 6.539], [7.766, 3.491, 6.535], [7.141, 2.667, 12.908], [0.278, 0.039, 5.659], [2.464, 6.873, 5.925], [6.163, 9.343, 9.331], [0.528, 1.597, 7.848], [0.317, 6.695, 10.433], [1.073, 1.298, 6.318], [7.556, 0.598, 16.712], [7.582, 4.51, 15.676], [9.512, 0.279, 16.178], [2.684, 8.693, 23.076], [1.214, 8.696, 21.682], [2.618, 2.005, 16.802], [9.185, 8.704, 21.475], [2.686, 1.691, 23.075], [8.931, 9.105, 19.349], [10.271, 10.462, 19.892], [0.28, 6.227, 19.32], [1.539, 10.444, 23.496], [4.01, 5.362, 15.388], [2.685, 5.189, 23.073], [10.602, 3.442, 21.96], [4.048, 7.05, 17.805], [7.939, 5.195, 23.06], [3.983, 6.942, 23.446], [5.348, 6.944, 21.97], [7.263, 2.624, 16.532], [3.982, 10.442, 23.451], [2.258, 4.913, 18.555], [9.748, 9.08, 17.435], [0.579, 8.101, 14.04], [9.185, 1.694, 21.478], [7.777, 0.225, 19.319], [1.217, 5.192, 21.677], [5.346, 10.443, 21.973], [4.271, 5.457, 19.29], [8.796, 9.21, 14.901], [2.255, 9.732, 18.866], [6.927, 8.375, 18.21], [3.931, 8.697, 21.49], [10.146, 1.37, 17.653], [6.814, 5.805, 18.421], [5.192, 7.072, 19.963], [1.977, 8.718, 16.178], [6.461, 8.694, 21.677], [5.349, 3.442, 21.97], [8.95, 5.059, 19.131], [8.082, 3.229, 18.35], [6.463, 1.692, 21.683], [9.46, 8.838, 12.37], [10.604, 6.944, 21.959], [6.136, 10.332, 18.082], [9.236, 6.947, 23.428], [6.792, 10.441, 23.495], [7.938, 8.695, 23.062], [9.189, 5.195, 21.475], [2.709, 4.289, 16.545], [1.538, 3.444, 23.497], [9.234, 10.446, 23.438], [3.935, 1.69, 21.489], [5.107, 10.099, 19.752], [3.766, 8.565, 19.427], [5.265, 8.933, 11.624], [7.94, 1.692, 23.066], [10.6, 10.446, 21.963], [3.983, 3.439, 23.446], [3.451, 7.33, 16.013], [9.276, 1.768, 19.36], [6.463, 5.195, 21.676], [6.794, 3.447, 23.491], [1.541, 6.941, 23.491], [4.365, 9.744, 17.152], [9.233, 3.445, 23.431], [9.059, 2.506, 13.23], [3.935, 5.189, 21.49], [2.497, 10.412, 17.114], [1.217, 1.694, 21.681], [6.794, 6.945, 23.49], [1.016, 0.811, 15.544], [7.194, 7.074, 18.688], [10.167, 3.52, 19.829], [5.771, 6.003, 14.029], [1.574, 2.042, 15.849], [8.898, 2.059, 15.13], [4.49, 3.984, 17.64], [10.497, 7.398, 16.067], [9.148, 6.132, 14.946], [1.609, 5.982, 19.234], [0.761, 5.185, 10.246], [0.083, 7.936, 12.857], [4.947, 7.694, 14.729], [9.675, 0.938, 12.254], [1.341, 3.287, 15.374], [5.117, 3.077, 18.496], [1.754, 6.09, 16.214], [5.711, 1.96, 17.97], [5.804, 2.367, 15.185], [2.541, 6.814, 19.819], [8.656, 5.323, 15.929], [9.325, 5.465, 17.14]]}, "run_times": ["melt and quench of 2 cells with the learned potential PET-MAD, 64 runs (165 atoms): 2,127 to 4,550 s each on 4 vCPUs (AMD EPYC, Intel Xeon).", "r²SCAN relaxation, 126 runs (165 atoms): 375 to 9,217 s each on 16 vCPUs (AMD EPYC, Intel Xeon).", "HSE06 single point, 3 runs (165 atoms): 893 to 955 s each on 16 vCPUs (Intel Xeon).", "r²SCAN relaxation, with no result as it passed its time limit: 21,604 s on 16 vCPUs (Intel Xeon)."]}